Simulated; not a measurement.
{"formula": "CsSiHTeSe", "space_group": "Cm", "property": "spin–orbit splittings at the band edges", "method": {"name": "r²SCAN with spin–orbit coupling", "program": "dft", "known_error": "In our tests on 11 semiconductors with no atom heavier than tellurium, r²SCAN's split-off energies were typically 5% under the measured ones (in Carrier and Wei, arXiv:cond-mat/0403409), while its gaps are usually too narrow, and its spin splittings have had only one test against measurement (Sakano et al., arXiv:1205.3005)."}, "notes": ["The bands, and so the gap, were made self-consistent with spin–orbit coupling, with no atom moved.", "Coordinates of k are in the reciprocal axes of the conventional cell.", "The remaining notes are on the crystal's structure and ground state.", "The gap in r²SCAN+rVV10 is typically 20 to 30% too narrow, by our tests."], "caution": "The crystal's structure or ground state is in some doubt; see the notes after the results.", "values": {"r²SCAN_gap_without_the_coupling_eV": 1.46, "r²SCAN_gap_with_the_coupling_eV": 1.45, "valence_top_at": "near k = (1, 0.01, 0)", "conduction_bottom_at": "near k = (0.67, 0, −0.52)", "valence_spin_splitting_meV": 12, "valence_spin_splitting_coefficient_α_eV_Å": 0.28, "conduction_spin_splitting_meV": 12}, "structure": {"cell": {"a": 15.603, "b": 4.009, "c": 5.347, "beta": 114.53}, "sites": [["Cs", "2a", 0, 0, 0], ["Si", "2a", 0.2682, 0, 0.1485], ["H", "2a", 0.2099, 0, 0.3101], ["Te", "2a", 0.7043, 0, 0.814], ["Se", "2a", 0.4188, 0, 0.4031]], "relaxed_in": "r²SCAN+rVV10", "starting_structure": "a calculated one from the Alexandria database"}, "ground_state": {"method": "r²SCAN+rVV10", "program": "dft", "energy_above_hull_meV_per_atom": 44, "magnetic_order": "none"}, "notes_on_the_results": {"notes": ["Without the coupling, neither edge is a threefold level that lies clear of the other bands, so no split-off energy is given.", "Spins at the valence edge: the band's two branches lie 12 meV apart. The edge lies 0.022 Å⁻¹ from the zone-boundary point k = (1, 0, 0), where time reversal makes them meet, and 1.4 meV higher than the band there. Near that point they part by 2αk, with a linear coefficient α of 0.28 eV Å along [0 1 0] and next to nothing across it. The spins keep mostly to one axis, roughly along [1 0 −3]. Their component along it makes up 98% of their squared length, with each direction of k weighted by its splitting squared. Rashba's pattern makes up 62% of the spins' squared length, with the same weights.", "Spins at the conduction edge: the band's two branches lie 12 meV apart. The edge lies 0.161 Å⁻¹ from the zone-boundary point k = (1, 0, −0.5), where time reversal makes them meet, and 7.7 meV lower than the band there. Near that point they part by 2αk, with α of 0.49 eV Å along [0 1 0], 0.14 along [1 0 −3], and next to nothing at right angles to both. But the edge lies in a direction in which they part far less, so it has been moved by something else, and no linear coefficient describes it.", "The remaining notes are on the crystal's structure and ground state.", "The crystal's relaxation moved far from the starting structure."]}, "run_times": {"this_property": ["r²SCAN single point, 2 runs (5 atoms): 15 s (72 k-points) and 32 s (280 k-points) on 4 vCPUs (Intel Xeon).", "r²SCAN single point with band energies, 4 runs (5 atoms, 72 k-points): from 10 s (bands at 10 k-points) to 32 s (bands at 147 k-points) on 4 vCPUs (Intel Xeon), summing to 72 s.", "r²SCAN+SOC single point with band energies (5 atoms, 72 k-points, with a search for the band edges over many further k-points): 19 s on 16 vCPUs (Intel Xeon).", "Together these used 13 vCPU-minutes."]}}